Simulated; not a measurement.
{"material": "amorphous Ta₅₄Nb₂₇Ge₁₉ oxide", "family": "optical oxide films and glasses", "design": {"base": "Ta", "second": "Nb", "second_percent": 27, "third": "Ge", "third_percent": 19, "fourth": null, "fourth_percent": 0}, "nominal_atomic_percent": {"Ge": 5.58, "Nb": 7.93, "O": 70.63, "Ta": 15.86}, "method": "One cell of this glass, which learned potentials quenched from the melt and DFT then relaxed. One cell's values scatter about the glass's. Springs kept the hot anions from pairing. So fast a quench leaves more disorder than a real glass has, and the composition may really crystallise or unmix. VASP then calculated the cells in r²SCAN+rVV10 at one k-point, without spin. A cell counts as relaxed if no force is over 0.15 eV/Å. A learned potential proposes how the ions follow a strain or a field, and directions in which it slides are pinned. That can leave one cell's modulus a fifth too high. The moduli are Voigt's averages, an upper bound. Neighbours are counted within 1.32 times the cation's usual distance to its three nearest anions, and their means are over the cations. The mean bond length averages each kind of bond's median. The formation energy is from the elements' crystals and molecules, whose runs had their own cutoff and k-meshes, with no correction. The electrons' responses are plain r²SCAN's. The spectrum is of independent electrons on a finer mesh, with the empty bands raised by HSE06's shift. Tauc's line is fitted where α is 30,000 to 200,000 per cm, and no gap is given where it ends well below the cells' lowest transitions. The index is at 633 nm, from ε∞ in a finite field, with that spectrum's dispersion.", "check_against_measurements": {"summary": "Against measurements on dense films and bulk glasses of oxides and oxynitrides, this method's mean error, and its root-mean-square error in a change, were: density 1% low and 5% (45 cases); Young's modulus 18% low and 21% (29 cases); index 1% high and 3% (34 cases); dielectric constant κ 3% low and 37% (76 cases); Tauc gap 13% low and 23% (31 cases, and 1 with no value). Over amorphous materials of all sorts, they were 1% high and 2% for 50 bond lengths, and 1% high and 13% for 53 coordination numbers. No formation energy or thermal conductivity was compared.", "properties": {"density": {"bar": "met", "least_change_taken_as_resolved": "12%"}, "Young's modulus": {"bar": "missed, with an error in a change of 21% (23% among films), against a bar of 11% and 64% for predicting no change", "least_change_taken_as_resolved": "26%"}, "refractive index": {"bar": "missed, with an error in a change of 4.1% among films, against a bar of 3.5% and 19% for predicting no change", "least_change_taken_as_resolved": "7%"}, "dielectric constant κ": {"bar": "missed, with an error in a change of 37% (45% among films), against a bar of 15% and 90% for predicting no change", "least_change_taken_as_resolved": "57%"}, "Tauc gap": {"bar": "missed, with an error in a change of 23%, against a bar of 9% and 39% for predicting no change", "least_change_taken_as_resolved": "26%"}, "mean bond length": {"bar": "missed, with an error in a change of 2.7% among films, against a bar of 2% and 22% for predicting no change", "least_change_taken_as_resolved": "4%"}, "mean coordination number": {"bar": "missed, with an error in a change of 13% (15% among films), against a bar of 10% and 69% for predicting no change", "least_change_taken_as_resolved": "17%"}}}, "atoms_in_the_cell": {"Ge": 6, "Nb": 8, "O": 72, "Ta": 16}, "density_g_per_cm3": 6.403, "youngs_modulus_gpa": 104.322, "mean_coordination": 5.533, "mean_bond_length_angstrom": 1.94, "formation_energy_ev_per_atom": -2.745, "static_dielectric_constant": 19.392, "refractive_index": 2.117, "tauc_gap_ev": 4.361, "bulk_modulus_gpa": 81.431, "shear_modulus_gpa": 40.545, "electronic_dielectric_constant": 4.292, "hse06_gap_between_levels_at_gamma_ev": 4.371, "failures": [], "structure_from_the_learned_potential": {"cubic_cell_side_angstrom": 11.097, "positions_angstrom": {"Ge": [[1.0, 10.776, 10.925], [3.805, 5.852, 7.819], [5.921, 10.286, 4.681], [2.456, 9.929, 8.323], [1.932, 3.299, 1.646], [5.908, 6.642, 9.859]], "Nb": [[6.115, 5.803, 3.585], [10.462, 2.567, 10.244], [8.487, 8.56, 3.175], [4.344, 2.682, 8.583], [6.374, 3.39, 6.428], [8.777, 2.555, 4.09], [2.23, 0.793, 3.494], [9.997, 4.389, 7.481]], "O": [[11.058, 4.647, 9.308], [7.604, 7.938, 7.6], [0.015, 5.63, 0.935], [4.814, 4.441, 7.532], [8.826, 7.428, 4.904], [7.71, 2.301, 5.668], [5.779, 4.056, 4.883], [7.343, 2.296, 2.895], [1.679, 4.196, 3.149], [6.751, 8.056, 10.342], [7.948, 5.532, 0.642], [9.797, 7.092, 2.298], [7.061, 5.438, 9.372], [9.026, 3.541, 8.928], [2.658, 4.968, 0.778], [9.816, 3.736, 5.517], [8.409, 1.792, 10.477], [7.164, 0.579, 7.93], [7.978, 4.955, 3.287], [10.131, 9.48, 3.609], [8.585, 10.03, 9.204], [1.23, 1.715, 2.229], [4.298, 3.93, 10.018], [10.869, 0.924, 11.017], [4.856, 7.06, 8.537], [6.402, 10.608, 10.656], [9.71, 1.028, 4.175], [9.847, 6.181, 7.234], [10.838, 0.704, 6.584], [4.282, 9.05, 1.03], [5.806, 0.841, 4.248], [2.385, 0.277, 7.301], [0.689, 5.953, 5.063], [5.37, 4.225, 2.514], [7.055, 7.28, 2.847], [0.083, 2.085, 8.617], [4.487, 6.731, 3.03], [2.806, 10.364, 2.698], [4.841, 1.243, 9.799], [0.666, 3.902, 6.822], [5.099, 6.185, 0.243], [6.557, 2.923, 8.946], [1.162, 7.222, 10.522], [7.472, 9.808, 4.042], [3.64, 2.784, 1.437], [4.815, 9.237, 3.905], [7.87, 4.709, 6.843], [1.425, 2.374, 5.135], [3.69, 1.894, 3.821], [6.384, 6.467, 5.371], [8.914, 10.131, 6.21], [9.421, 3.69, 0.497], [1.011, 10.103, 9.313], [0.144, 8.749, 6.01], [9.692, 7.894, 10.828], [2.628, 0.236, 0.153], [1.861, 7.669, 2.031], [1.006, 3.324, 0.081], [2.572, 2.652, 8.234], [5.151, 0.719, 1.521], [5.114, 2.043, 6.935], [10.228, 3.795, 3.161], [6.054, 9.9, 6.38], [8.305, 9.487, 1.475], [0.367, 9.579, 0.908], [2.384, 8.468, 7.401], [2.451, 8.246, 4.442], [1.29, 10.866, 4.759], [3.859, 9.869, 9.396], [3.01, 6.208, 6.343], [2.548, 5.537, 9.003], [6.298, 3.329, 0.393]], "Ta": [[7.661, 9.877, 7.432], [0.525, 4.115, 4.673], [10.636, 10.36, 5.213], [7.712, 3.988, 10.45], [0.25, 7.675, 1.047], [6.879, 1.109, 9.654], [4.569, 4.425, 0.7], [3.543, 8.406, 2.754], [4.414, 10.615, 11.094], [1.322, 5.341, 10.402], [8.264, 9.004, 10.764], [1.648, 7.517, 5.854], [5.362, 2.031, 2.788], [8.037, 6.631, 6.336], [1.199, 1.772, 7.006], [9.314, 5.197, 1.874]]}}, "structure_relaxed_by_dft": {"cubic_cell_side_angstrom": 11.067, "positions_angstrom": {"Ge": [[1.05, 10.761, 10.803], [3.809, 5.838, 7.79], [5.877, 10.267, 4.621], [2.564, 9.925, 8.225], [1.925, 3.252, 1.631], [5.856, 6.64, 9.849]], "Nb": [[6.099, 5.759, 3.671], [10.439, 2.686, 10.151], [8.442, 8.546, 3.205], [4.29, 2.639, 8.621], [6.376, 3.301, 6.485], [8.777, 2.491, 4.094], [2.171, 0.736, 3.446], [10.027, 4.297, 7.443]], "O": [[0.002, 4.647, 9.306], [7.671, 7.925, 7.68], [11.048, 5.662, 0.921], [4.786, 4.395, 7.571], [8.786, 7.433, 4.948], [7.708, 2.243, 5.683], [5.785, 4.052, 4.964], [7.337, 2.23, 2.917], [1.718, 4.135, 3.15], [6.729, 8.04, 10.33], [7.906, 5.521, 0.646], [9.717, 7.1, 2.266], [6.961, 5.401, 9.352], [8.968, 3.699, 8.952], [2.65, 4.973, 0.815], [9.848, 3.613, 5.547], [8.43, 1.839, 10.388], [6.912, 0.554, 7.776], [7.916, 4.945, 3.292], [10.119, 9.4, 3.616], [8.377, 10.273, 9.208], [1.177, 1.681, 2.169], [4.304, 3.919, 10.029], [10.942, 0.99, 10.704], [4.85, 7.072, 8.492], [6.419, 10.58, 10.729], [9.738, 0.987, 4.21], [9.893, 6.11, 7.195], [10.944, 0.533, 6.677], [4.253, 8.968, 0.974], [5.737, 0.886, 4.329], [2.507, 0.316, 7.216], [0.678, 5.951, 4.984], [5.339, 4.161, 2.579], [7.014, 7.278, 2.937], [10.878, 2.325, 8.322], [4.47, 6.661, 3.035], [2.781, 10.294, 2.643], [4.921, 1.22, 9.812], [0.814, 3.965, 6.744], [5.055, 6.194, 0.273], [6.572, 2.858, 8.882], [1.138, 7.265, 10.49], [7.465, 9.879, 4.014], [3.634, 2.756, 1.411], [4.834, 9.212, 3.778], [7.879, 4.659, 6.816], [1.39, 2.286, 5.11], [3.626, 1.843, 3.773], [6.386, 6.449, 5.444], [8.848, 10.17, 6.205], [9.39, 3.673, 0.511], [1.102, 10.057, 9.207], [0.133, 8.657, 6.057], [9.636, 8.001, 10.737], [2.658, 0.271, 0.125], [1.795, 7.687, 2.008], [1.007, 3.355, 0.063], [2.472, 2.542, 8.41], [5.127, 0.673, 1.566], [4.99, 2.048, 6.938], [10.183, 3.81, 3.178], [5.98, 9.724, 6.289], [8.253, 9.458, 1.492], [0.343, 9.645, 0.859], [2.485, 8.46, 7.309], [2.473, 8.204, 4.406], [1.275, 10.749, 4.708], [3.943, 9.847, 9.338], [3.007, 6.135, 6.298], [2.568, 5.554, 9.0], [6.26, 3.296, 0.442]], "Ta": [[7.544, 9.844, 7.366], [0.561, 4.098, 4.663], [10.613, 10.264, 5.254], [7.65, 3.965, 10.437], [0.183, 7.73, 1.019], [6.945, 1.007, 9.568], [4.564, 4.419, 0.747], [3.525, 8.339, 2.702], [4.426, 10.575, 0.003], [1.35, 5.383, 10.408], [8.174, 9.089, 10.739], [1.667, 7.475, 5.824], [5.327, 2.018, 2.797], [8.068, 6.597, 6.402], [1.219, 1.78, 6.991], [9.285, 5.195, 1.872]]}}, "run_times": ["melt and quench on the learned potential PET-MAD-S 1.6 (with VASP's single points, to correct its pressure), 6 runs (99 to 102 atoms): 5,287 to 7,242 s each on 4 vCPUs (AMD EPYC, Intel Xeon).", "r²SCAN+rVV10 relaxation in VASP, 6 runs (99 to 102 atoms): 1,260 to 2,923 s each on 16 vCPUs (AMD EPYC, Intel Xeon).", "r²SCAN response to a field in VASP, 4 runs (99 to 102 atoms): 1,700 to 4,323 s each on 16 vCPUs (AMD EPYC, Intel Xeon).", "r²SCAN+rVV10 force constants in VASP, 4 runs (99 to 102 atoms): 897 to 1,540 s each on 16 vCPUs (AMD EPYC, Intel Xeon).", "r²SCAN+rVV10 elastic constants in VASP, 6 runs (99 to 102 atoms): 1,774 to 3,411 s each on 16 vCPUs (AMD EPYC, Intel Xeon).", "HSE06 levels in VASP, 4 runs (99 to 102 atoms): 260 to 507 s each on 16 vCPUs (AMD EPYC, Intel Xeon).", "r²SCAN optical spectrum in VASP, 4 runs (99 to 102 atoms): 725 to 919 s each on 16 vCPUs (AMD EPYC, Intel Xeon)."]}